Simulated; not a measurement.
{"formula": "Ag2Ni2TeO6", "space_group": "C2/m", "property": "refractive index and optical absorption", "method": {"name": "r²SCAN+U by independent particles, moved to HSE06's gap, without excitons, local fields, phonons or spin–orbit coupling", "program": "dft", "known_error": "We have no test on magnets, and in our tests on 54 other crystals with direct gaps over 1.2 eV, it missed the refractive index measured below the gap by 3% on average."}, "notes": ["In a magnet one shift for all transitions is crude, and those within an ion's own shell, which colour many such crystals, are missing. If p, d or f levels of Te form a band edge, spin–orbit coupling mixes them, which can brighten a weak or forbidden transition, though not one that parity forbids, and can shrink the spread between polarisations.", "The onsets share the error of HSE06's gap. In our tests on 44 magnetic insulators of 3d metals, HSE06 missed the measured gap, mostly an edge of absorption, by 0.7 eV on average, and was usually too wide.", "The remaining notes are on the crystal's structure and ground state.", "In our tests on oxides of divalent Mn or Ni, the gap in r²SCAN with a U was mostly too narrow, by up to 1.8 eV.", "r²SCAN+U can choose the wrong magnetic order, or give one to a crystal that really has none."], "values": {"refractive_index_at_long_wavelengths": 2.09, "electronic_permittivity": 4.38, "refractive_index_at_589_nm": 2.17, "refractive_index_at_589_nm_by_polarisation": {"nearly perpendicular to the bc plane": 2.15, "at 7° from c": 2.17, "along b": 2.18}, "birefringence_at_long_wavelengths": 0.027, "birefringence_at_589_nm": 0.032, "abbe_number": null, "onset_of_direct_absorption_at_1_per_μm_eV": 2.99, "onset_above_band_gap_eV": 1.02, "onset_of_direct_absorption_at_10_per_μm_eV": 4.18, "direct_absorption_at_589_nm_per_μm": 0, "efficiency_of_an_ideal_solar_cell_0.5_μm_thick_by_direct_absorption_percent": 4.8}, "structure": {"cell": {"a": 5.278, "b": 9.008, "c": 6.411, "beta": 115.6}, "sites": [["Ag", "4g", 0, 0.3169, 0], ["Ni", "4h", 0, 0.3343, 0.5], ["Te", "2c", 0, 0, 0.5], ["O", "4i", 0.4061, 0, 0.6858], ["O", "8j", 0.0629, 0.158, 0.3205]], "relaxed_in": "r²SCAN+U (U = 2.4 eV on Ni)", "starting_structure": "a calculated one from the Alexandria database"}, "ground_state": {"method": "r²SCAN+U", "program": "dft", "energy_above_hull_meV_per_atom": 19, "magnetic_order": "antiferromagnetic"}, "notes_on_the_results": {"notes": ["Every transition is moved up by 1.06 eV, which makes the least direct gap 2.27 eV, as in HSE06. The band gap in HSE06 is 1.96 eV, and without phonons nothing is absorbed between the two.", "The transition across r²SCAN+U's least direct gap is forbidden or nearly so: its Kane energy 2|p|²/m is under 0.01 eV. The first transition at that point whose mean Kane energy is 1 eV or more lies 2.20 eV higher.", "Direct absorption that is under 1 per μm, but can still matter in a thick piece, begins at the least direct gap of 2.27 eV.", "Some polarisation reaches 1 per μm at 2.84 eV, and at 3.32 eV all of them do, a spread of 0.48 eV. The first polarisation lies perpendicular to the ab plane and the last at 10° from a, 78° apart.", "Up to 9 eV, the mean ε₂, smoothed by 0.1 eV, has peaks of 3.9 at 5.3 eV and 3.5 at 8.4 eV.", "The mean index rises by 0.0717 from 656 to 486 nm, for an Abbe number of 16.3, which doesn't count, since the crystal absorbs at or near those wavelengths.", "Sunlight (AM1.5G) offers 15.4 mA/cm² above the band gap of 1.96 eV, of which a film 500 nm thick on a mirror, with no reflection at its front, absorbs 3.2 by direct transitions. With only the radiative loss of a perfect absorber with that gap, a film's efficiency would be 4.8%. With so indirect a gap a real film also absorbs with a phonon's help, as silicon does, and could be far more efficient."]}, "run_times": {"this_property": ["HSE06 single point with band energies (22 atoms, 36 k-points, bands at 5 k-points, spin-polarised): 97 s on 16 vCPUs (AMD EPYC).", "r²SCAN+U single point with independent-particle optics, 2 runs (22 atoms, 147 k-points, spin-polarised): 44 s (1 k-point for the optics, 48 empty bands) and 29 min (82 empty bands, k·p interpolation between the k-points) on 16 vCPUs (AMD EPYC).", "Together these used 8.3 vCPU-hours."]}}